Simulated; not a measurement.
{"formula": "ScIr2O6", "space_group": "P-31m", "property": "magnetic ground state among collinear orders", "method": {"name": "r²SCAN", "program": "The DFT code, and the DFT code for spin–orbit coupling, in r²SCAN's locally collinear form", "known_error": "On oxides and halides that come out as metals without a U in our tests, it told rightly whether a magnet has a net moment or is an antiferromagnet in 25 of 44, and gave moments to 32 of 38 that have no magnetic order. Its competing phases and elements may have used one too. Put on one zero, their energies agreed within 0.13 meV per atom in nine of ten, but about one magnetic run in fifty ended in another state."}, "notes": ["The moments are spins alone, and a site's is that within a sphere whose radius is about 0.4 of its atom's shortest bond. That holds only a third to three quarters of a 4d or 5d ion's spin.", "The values with spin–orbit coupling rest on a further run, with no atom moved and the spins started along c. All the others leave it out.", "Without a U, r²SCAN can turn an insulating oxide or halide with moments into a metal.", "The magnetic orders were compared without spin–orbit coupling, which is strong on Ir, and can change which is lowest.", "r²SCAN can give a metal moments that are too large, or that the real one lacks, and can choose the wrong order."], "caution": "Some of these results are doubtful; see the notes after them.", "values": {"magnetic_order": "antiferromagnetic", "kind_of_order_is_decided_in_this_method": true, "net_moment_μB_per_formula_unit": 0.0, "site_moments_μB": {"Ir": [0.62, -0.62], "O": [0.15, -0.15]}, "with_spin_orbit": {"sizes_of_spin_moments_μB": {"Ir": 0.49, "O": 0.12}}, "without_it_on_the_same_k_points": {"sizes_of_spin_moments_μB": {"Ir": 0.63, "O": 0.15}}, "list_of_orders": [{"order": "the ground state's order (spins opposed in none of the Ir–Ir pairs at 2.94 Å and all at 4.54 Å)", "energy_meV_per_magnetic_atom": -13.2}, {"order": "parallel spins", "energy_meV_per_magnetic_atom": 0}, {"order": "spins opposed in 1/3 of the Ir–Ir pairs at 2.94 Å and all at 4.54 Å", "energy_meV_per_magnetic_atom": 10.6}, {"order": "spins opposed in 1/3 of the Ir–Ir pairs at 2.94 Å and none at 4.54 Å", "energy_meV_per_magnetic_atom": 18.8}]}, "structure": {"cell": {"a": 5.08, "c": 4.562}, "sites": [["Sc", "1a", 0, 0, 0], ["Ir", "2d", "1/3", "2/3", 0.5], ["O", "6k", 0.3447, 0, 0.2642]], "relaxed_in": "r²SCAN", "starting_structure": "a calculated one from the Alexandria database"}, "ground_state": {"method": "r²SCAN", "program": "The DFT code, and the DFT code for spin–orbit coupling, in r²SCAN's locally collinear form", "energy_above_hull_meV_per_atom": 110}, "notes_on_the_results": {"notes": ["By their coarse meshes of k-points, the list's energies can be several meV off.", "Spins are parallel out to 2.93 Å, and opposed in all of the Ir–Ir pairs at 4.56 Å and in none at 5.08 Å. The spins form alternating (001) layers, 4.6 Å apart.", "This is the lowest state found from 13 collinear starts. The list's distances and energies, per Ir, are from rougher runs with fewer k-points, on the structure relaxed from parallel spins. With the two compared states relaxed and with the full k-points, this state lies 14.6 meV per Ir below parallel spins. The list leaves out further states, from +52 up.", "The Ir ions lie on a symmetry axis and, by a rough count from the net moment, may have their d level partly filled. Uniform strains that split it led to no clearly lower state, but no run started from a Jahn–Teller distortion that alternates from ion to ion. So r²SCAN could have missed a gap that needs such a distortion, or an order of the orbitals or charges.", "The run with the coupling was started afresh, and also from larger moments. The starts ended within 0.1 meV per atom of each other, and the first is given.", "With spin–orbit coupling, Ir's spin density can point many ways within each atom, and r²SCAN has no unique form for that. The run with it takes the locally collinear form, which follows the spin's direction at each point. The gap and Ir's spin can depend strongly on that choice, and on the code. The projected form, which is the DFT code's default and takes only the spin along one axis, tends to give narrower gaps, and the multicollinear form wider ones. None is known to be the most accurate.", "The integral of the spin density's size, whatever its direction, is 2.19 μB per formula unit with the coupling and 2.78 without it."]}}